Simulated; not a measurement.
{"material": "amorphous In₀.₇Ti₀.₃O₁.₂N₀.₃ on 4H-SiC", "family": "amorphous insulators on GaN and silicon carbide", "design": {"channel": "4H-SiC", "host": "In", "guest": "Ti", "share": 0.3, "nitrogen": 0.2}, "what": "one periodic stack of amorphous In₀.₇Ti₀.₃O₁.₂N₀.₃ and 4H-SiC(0001), with two interfaces", "formula": "In31Ti13C120H24N15O62Si120", "method": "Quenched from the melt with the learned potential PET-MAD, and partly relaxed in r²SCAN with the channel's inner planes held. The barriers use this stack's line-up, HSE06 edges for the channel, and dielectric-dependent PBE0 edges for the vibrating glass. The channel is two mirrored halves, whose backs are capped with hydrogen and face each other across a gap.", "check_against_measurements": {"summary": "Barriers for holes were compared with 18 photoemission values from three groups, mostly of simple oxides on GaN. A change of insulator within one group's values was 0.63 eV off, against 1.03 eV for predicting no change, but among the metal oxides alone it was hardly better than predicting no change. Barriers for electrons failed the same check (1.6 eV off, no better than no change), and oxynitrides, the interface's own dipole and the other properties are unchecked.", "properties": {"barrier for holes": {"bar": "missed, with an error in a change of 0.63 eV, where 0.5 was allowed and predicting no change gives 1.03", "least_change_taken_as_resolved": "0.65 eV"}}, "failed": {"barrier for electrons": "an error in a change of 1.63 eV, against a bar of 0.50 and 1.60 for predicting no change"}}, "known_limit": "Against 12 measured cases on GaN and SiC, ten of this method's conduction edges were within about 0.8 eV, as often high as low. MgO's was about 3 eV too low, and that of an oxide of Al and Ti 1.5 eV too high. So a change in the barrier for electrons between insulators was no better than predicting none.", "caveats": ["By our own rule, a cell is partly crystallised if its cations' strongest Bragg peak is over half a perfect crystal's. Glassy ones have 0.15 to 0.4 of it, and some lie between.", "The hybrid's gaps of these glasses can miss those of real films by about 2 eV either way. Silica's is 9.9 eV against a measured 8.9 (Afanas'ev and Stesmans, 2000), and MgO's barriers on GaN are 2.3 eV for holes and 0.1 for electrons, against a measured 1.2 and 2.8 (Supardan and colleagues, 2019)."], "quench_ps": 13.8, "partly_crystallised": false, "strongest_bragg_peak_of_the_cations": 0.363, "barriers_ev": {"electrons": -2.115, "holes": 1.727}, "r2scan_gap_at_one_k_point_ev": 0.761, "largest_force_left_ev_angstrom": 0.094, "structure_from_learned_potential": {"lattice_angstrom": [[9.228, 5.328, 0.0], [-9.228, 5.328, 0.0], [0.0, 0.0, 46.543]], "sites_fractional": [["Si", 0.0041, 0.4996, 0.5877], ["Si", 0.167, 0.8325, 0.5902], ["Si", 0.9979, 0.9947, 0.5896], ["Si", 0.1655, 0.3314, 0.5885], ["Si", 0.3319, 0.6626, 0.5903], ["Si", 0.3365, 0.1657, 0.5893], ["Si", 0.4977, 0.4953, 0.5866], ["Si", 0.6661, 0.8296, 0.5901], ["Si", 0.5014, 0.9981, 0.5913], ["Si", 0.6689, 0.3334, 0.589], ["Si", 0.8339, 0.6643, 0.5865], ["Si", 0.8355, 0.1669, 0.5904], ["C", 0.1681, 0.6672, 0.5753], ["C", 0.3357, 0.9988, 0.5764], ["C", 0.1666, 0.1633, 0.5762], ["C", 0.3313, 0.4973, 0.5747], ["C", 0.501, 0.8323, 0.5765], ["C", 0.5022, 0.3302, 0.5747], ["C", 0.6663, 0.6652, 0.5746], ["C", 0.8328, 0.9984, 0.5765], ["C", 0.6673, 0.1651, 0.5767], ["C", 0.8349, 0.4974, 0.5748], ["C", 0.0012, 0.8326, 0.575], ["C", 0.9997, 0.3311, 0.5749], ["Si", 0.1673, 0.6672, 0.5351], ["Si", 0.334, 0.9995, 0.5355], ["Si", 0.1665, 0.1658, 0.5352], ["Si", 0.3324, 0.4998, 0.5347], ["Si", 0.5001, 0.8334, 0.5356], ["Si", 0.5003, 0.3323, 0.5345], ["Si", 0.6664, 0.6671, 0.5345], ["Si", 0.833, 0.9997, 0.5354], ["Si", 0.6664, 0.1659, 0.5355], ["Si", 0.8335, 0.4992, 0.5344], ["Si", 0.0008, 0.8338, 0.5347], ["Si", 0.9998, 0.3328, 0.5347], ["C", 0.1667, 0.5, 0.5213], ["C", 0.3333, 0.8333, 0.5213], ["C", 0.1667, 1.0, 0.5213], ["C", 0.3333, 0.3333, 0.5213], ["C", 0.5, 0.6667, 0.5213], ["C", 0.5, 0.1667, 0.5213], ["C", 0.6667, 0.5, 0.5213], ["C", 0.8333, 0.8333, 0.5213], ["C", 0.6667, 1.0, 0.5213], ["C", 0.8333, 0.3333, 0.5213], ["C", 0.0, 0.6667, 0.5213], ["C", 0.0, 0.1667, 0.5213], ["Si", 0.1667, 0.5, 0.4806], ["Si", 0.3333, 0.8333, 0.4806], ["Si", 0.1667, 1.0, 0.4806], ["Si", 0.3333, 0.3333, 0.4806], ["Si", 0.5, 0.6667, 0.4806], ["Si", 0.5, 0.1667, 0.4806], ["Si", 0.6667, 0.5, 0.4806], ["Si", 0.8333, 0.8333, 0.4806], ["Si", 0.6667, 1.0, 0.4806], ["Si", 0.8333, 0.3333, 0.4806], ["Si", 0.0, 0.6667, 0.4806], ["Si", 0.0, 0.1667, 0.4806], ["C", 0.1667, 0.6667, 0.467], ["C", 0.3333, 0.0, 0.467], ["C", 0.1667, 0.1667, 0.467], ["C", 0.3333, 0.5, 0.467], ["C", 0.5, 0.8333, 0.467], ["C", 0.5, 0.3333, 0.467], ["C", 0.6667, 0.6667, 0.467], ["C", 0.8333, 0.0, 0.467], ["C", 0.6667, 0.1667, 0.467], ["C", 0.8333, 0.5, 0.467], ["C", 0.0, 0.8333, 0.467], ["C", 0.0, 0.3333, 0.467], ["Si", 0.1667, 0.6667, 0.4265], ["Si", 0.3333, 0.0, 0.4265], ["Si", 0.1667, 0.1667, 0.4265], ["Si", 0.3333, 0.5, 0.4265], ["Si", 0.5, 0.8333, 0.4265], ["Si", 0.5, 0.3333, 0.4265], ["Si", 0.6667, 0.6667, 0.4265], ["Si", 0.8333, 0.0, 0.4265], ["Si", 0.6667, 0.1667, 0.4265], ["Si", 0.8333, 0.5, 0.4265], ["Si", 0.0, 0.8333, 0.4265], ["Si", 0.0, 0.3333, 0.4265], ["C", 1.0, 0.5, 0.4131], ["C", 0.1667, 0.8333, 0.4131], ["C", 0.0, 0.0, 0.4131], ["C", 0.1667, 0.3333, 0.4131], ["C", 0.3333, 0.6667, 0.4131], ["C", 0.3333, 0.1667, 0.4131], ["C", 0.5, 0.5, 0.4131], ["C", 0.6667, 0.8333, 0.4131], ["C", 0.5, 1.0, 0.4131], ["C", 0.6667, 0.3333, 0.4131], ["C", 0.8333, 0.6667, 0.4131], ["C", 0.8333, 0.1667, 0.4131], ["Si", 1.0, 0.5, 0.3724], ["Si", 0.1667, 0.8333, 0.3724], ["Si", 0.0, 0.0, 0.3724], ["Si", 0.1667, 0.3333, 0.3724], ["Si", 0.3333, 0.6667, 0.3724], ["Si", 0.3333, 0.1667, 0.3724], ["Si", 0.5, 0.5, 0.3724], ["Si", 0.6667, 0.8333, 0.3724], ["Si", 0.5, 1.0, 0.3724], ["Si", 0.6667, 0.3333, 0.3724], ["Si", 0.8333, 0.6667, 0.3724], ["Si", 0.8333, 0.1667, 0.3724], ["C", 0.1667, 0.6667, 0.3589], ["C", 0.3333, 0.0, 0.3589], ["C", 0.1667, 0.1667, 0.3589], ["C", 0.3333, 0.5, 0.3589], ["C", 0.5, 0.8333, 0.3589], ["C", 0.5, 0.3333, 0.3589], ["C", 0.6667, 0.6667, 0.3589], ["C", 0.8333, 0.0, 0.3589], ["C", 0.6667, 0.1667, 0.3589], ["C", 0.8333, 0.5, 0.3589], ["C", 0.0, 0.8333, 0.3589], ["C", 0.0, 0.3333, 0.3589], ["H", 0.1667, 0.6667, 0.3359], ["H", 0.3333, 0.0, 0.3359], ["H", 0.1667, 0.1667, 0.3359], ["H", 0.3333, 0.5, 0.3359], ["H", 0.5, 0.8333, 0.3359], ["H", 0.5, 0.3333, 0.3359], ["H", 0.6667, 0.6667, 0.3359], ["H", 0.8333, 0.0, 0.3359], ["H", 0.6667, 0.1667, 0.3359], ["H", 0.8333, 0.5, 0.3359], ["H", 0.0, 0.8333, 0.3359], ["H", 0.0, 0.3333, 0.3359], ["Si", 0.0002, 0.5002, 0.0002], ["Si", 0.17, 0.8378, 0.9983], ["Si", 0.0006, 0.0028, 0.9989], ["Si", 0.1646, 0.3356, 0.0009], ["Si", 0.3359, 0.6711, 0.0004], ["Si", 0.334, 0.1718, 0.9994], ["Si", 0.4938, 0.499, 0.0001], ["Si", 0.6671, 0.8328, 0.0003], ["Si", 0.5023, 0.0038, 0.0015], ["Si", 0.6673, 0.3372, 0.9983], ["Si", 0.8343, 0.6694, 0.999], ["Si", 0.8303, 0.1658, 0.0005], ["C", 0.1676, 0.6692, 0.0129], ["C", 0.3337, 0.0035, 0.0134], ["C", 0.166, 0.1689, 0.0134], ["C", 0.3314, 0.5023, 0.014], ["C", 0.502, 0.8356, 0.014], ["C", 0.5009, 0.3367, 0.0132], ["C", 0.6653, 0.6649, 0.013], ["C", 0.8333, 0.9996, 0.0135], ["C", 0.6672, 0.1715, 0.0138], ["C", 0.8343, 0.5029, 0.0128], ["C", 0.0012, 0.8357, 0.0124], ["C", 0.9981, 0.3336, 0.014], ["Si", 0.1668, 0.6674, 0.0537], ["Si", 0.333, 0.0006, 0.0538], ["Si", 0.1664, 0.1667, 0.0538], ["Si", 0.333, 0.5003, 0.0543], ["Si", 0.5004, 0.8337, 0.0543], ["Si", 0.5004, 0.3338, 0.0537], ["Si", 0.6666, 0.6661, 0.0538], ["Si", 0.8335, 0.9998, 0.0539], ["Si", 0.6668, 0.168, 0.054], ["Si", 0.8333, 0.5004, 0.0536], ["Si", 0.0004, 0.8338, 0.0534], ["Si", 0.9996, 0.3333, 0.0542], ["C", 0.1667, 0.5, 0.0675], ["C", 0.3333, 0.8333, 0.0675], ["C", 0.1667, 1.0, 0.0675], ["C", 0.3333, 0.3333, 0.0675], ["C", 0.5, 0.6667, 0.0675], ["C", 0.5, 0.1667, 0.0675], ["C", 0.6667, 0.5, 0.0675], ["C", 0.8333, 0.8333, 0.0675], ["C", 0.6667, 1.0, 0.0675], ["C", 0.8333, 0.3333, 0.0675], ["C", 0.0, 0.6667, 0.0675], ["C", 0.0, 0.1667, 0.0675], ["Si", 0.1667, 0.5, 0.1082], ["Si", 0.3333, 0.8333, 0.1082], ["Si", 0.1667, 1.0, 0.1082], ["Si", 0.3333, 0.3333, 0.1082], ["Si", 0.5, 0.6667, 0.1082], ["Si", 0.5, 0.1667, 0.1082], ["Si", 0.6667, 0.5, 0.1082], ["Si", 0.8333, 0.8333, 0.1082], ["Si", 0.6667, 1.0, 0.1082], ["Si", 0.8333, 0.3333, 0.1082], ["Si", 0.0, 0.6667, 0.1082], ["Si", 0.0, 0.1667, 0.1082], ["C", 0.1667, 0.6667, 0.1217], ["C", 0.3333, 0.0, 0.1217], ["C", 0.1667, 0.1667, 0.1217], ["C", 0.3333, 0.5, 0.1217], ["C", 0.5, 0.8333, 0.1217], ["C", 0.5, 0.3333, 0.1217], ["C", 0.6667, 0.6667, 0.1217], ["C", 0.8333, 0.0, 0.1217], ["C", 0.6667, 0.1667, 0.1217], ["C", 0.8333, 0.5, 0.1217], ["C", 0.0, 0.8333, 0.1217], ["C", 0.0, 0.3333, 0.1217], ["Si", 0.1667, 0.6667, 0.1623], ["Si", 0.3333, 0.0, 0.1623], ["Si", 0.1667, 0.1667, 0.1623], ["Si", 0.3333, 0.5, 0.1623], ["Si", 0.5, 0.8333, 0.1623], ["Si", 0.5, 0.3333, 0.1623], ["Si", 0.6667, 0.6667, 0.1623], ["Si", 0.8333, 0.0, 0.1623], ["Si", 0.6667, 0.1667, 0.1623], ["Si", 0.8333, 0.5, 0.1623], ["Si", 0.0, 0.8333, 0.1623], ["Si", 0.0, 0.3333, 0.1623], ["C", 1.0, 0.5, 0.1757], ["C", 0.1667, 0.8333, 0.1757], ["C", 0.0, 0.0, 0.1757], ["C", 0.1667, 0.3333, 0.1757], ["C", 0.3333, 0.6667, 0.1757], ["C", 0.3333, 0.1667, 0.1757], ["C", 0.5, 0.5, 0.1757], ["C", 0.6667, 0.8333, 0.1757], ["C", 0.5, 1.0, 0.1757], ["C", 0.6667, 0.3333, 0.1757], ["C", 0.8333, 0.6667, 0.1757], ["C", 0.8333, 0.1667, 0.1757], ["Si", 1.0, 0.5, 0.2164], ["Si", 0.1667, 0.8333, 0.2164], ["Si", 0.0, 0.0, 0.2164], ["Si", 0.1667, 0.3333, 0.2164], ["Si", 0.3333, 0.6667, 0.2164], ["Si", 0.3333, 0.1667, 0.2164], ["Si", 0.5, 0.5, 0.2164], ["Si", 0.6667, 0.8333, 0.2164], ["Si", 0.5, 1.0, 0.2164], ["Si", 0.6667, 0.3333, 0.2164], ["Si", 0.8333, 0.6667, 0.2164], ["Si", 0.8333, 0.1667, 0.2164], ["C", 0.1667, 0.6667, 0.2299], ["C", 0.3333, 0.0, 0.2299], ["C", 0.1667, 0.1667, 0.2299], ["C", 0.3333, 0.5, 0.2299], ["C", 0.5, 0.8333, 0.2299], ["C", 0.5, 0.3333, 0.2299], ["C", 0.6667, 0.6667, 0.2299], ["C", 0.8333, 0.0, 0.2299], ["C", 0.6667, 0.1667, 0.2299], ["C", 0.8333, 0.5, 0.2299], ["C", 0.0, 0.8333, 0.2299], ["C", 0.0, 0.3333, 0.2299], ["H", 0.1667, 0.6667, 0.2529], ["H", 0.3333, 0.0, 0.2529], ["H", 0.1667, 0.1667, 0.2529], ["H", 0.3333, 0.5, 0.2529], ["H", 0.5, 0.8333, 0.2529], ["H", 0.5, 0.3333, 0.2529], ["H", 0.6667, 0.6667, 0.2529], ["H", 0.8333, 0.0, 0.2529], ["H", 0.6667, 0.1667, 0.2529], ["H", 0.8333, 0.5, 0.2529], ["H", 0.0, 0.8333, 0.2529], ["H", 0.0, 0.3333, 0.2529], ["O", 0.4664, 0.9358, 0.7274], ["O", 0.0054, 0.4936, 0.6231], ["In", 0.1735, 0.7685, 0.8232], ["O", 0.6393, 0.5879, 0.6676], ["N", 0.6617, 0.4622, 0.8462], ["Ti", 0.2332, 0.3782, 0.6983], ["In", 0.6828, 0.1555, 0.6549], ["O", 0.7971, 0.2722, 0.846], ["O", 0.9401, 0.7041, 0.6758], ["O", 0.9558, 0.6417, 0.8302], ["In", 0.1635, 0.6634, 0.9387], ["N", 0.5803, 0.7847, 0.746], ["O", 0.8495, 0.7983, 0.8603], ["O", 0.183, 0.9529, 0.8459], ["In", 0.8605, 0.5246, 0.6499], ["Ti", 0.7674, 0.8736, 0.8838], ["In", 0.965, 0.1646, 0.9377], ["In", 0.1043, 0.3966, 0.7615], ["O", 0.8218, 0.1598, 0.9661], ["O", 0.3434, 0.176, 0.6246], ["N", 0.3244, 0.6511, 0.6262], ["O", 0.8539, 0.2739, 0.9121], ["N", 0.6897, 0.5423, 0.7667], ["O", 0.1545, 0.273, 0.9137], ["O", 0.5127, 0.6976, 0.8536], ["O", 0.1469, 0.4224, 0.8472], ["In", 0.4492, 0.0487, 0.7762], ["N", 0.3041, 0.7763, 0.8587], ["Ti", 0.2987, 0.4288, 0.9342], ["O", 0.3466, 0.3135, 0.8571], ["O", 0.1464, 0.3194, 0.6237], ["N", 0.4, 0.5184, 0.7161], ["Ti", 0.9267, 0.0908, 0.7046], ["O", 0.1887, 0.0576, 0.6886], ["In", 0.3855, 0.0594, 0.7052], ["O", 0.9911, 0.9827, 0.6254], ["Ti", 0.6624, 0.0041, 0.7348], ["O", 0.669, 0.3472, 0.9635], ["O", 0.6674, 0.8183, 0.6255], ["Ti", 0.0385, 0.3733, 0.6516], ["O", 0.4642, 0.7776, 0.6799], ["In", 0.1034, 0.7083, 0.7524], ["O", 0.5065, 0.0004, 0.6273], ["Ti", 0.3251, 0.953, 0.874], ["In", 0.0087, 0.9565, 0.8248], ["In", 0.3604, 0.0402, 0.9401], ["N", 0.2779, 0.8301, 0.7837], ["O", 0.0156, 0.1226, 0.8513], ["N", 0.4597, 0.9585, 0.9084], ["O", 0.0313, 0.2149, 0.6735], ["Ti", 0.4212, 0.7083, 0.717], ["O", 0.163, 0.3418, 0.9657], ["O", 0.3268, 0.3318, 0.6711], ["Ti", 0.5234, 0.8723, 0.8445], ["In", 0.405, 0.7163, 0.7796], ["O", 0.8332, 0.6749, 0.9632], ["O", 0.4957, 0.0509, 0.8486], ["O", 0.3433, 0.6766, 0.9648], ["In", 0.7538, 0.6068, 0.8113], ["O", 0.4366, 0.4515, 0.9086], ["O", 0.7011, 0.5192, 0.9054], ["O", 0.3687, 0.1428, 0.7458], ["O", 0.1668, 0.8367, 0.6249], ["In", 0.3074, 0.585, 0.8719], ["Ti", 0.5359, 0.4076, 0.8788], ["In", 0.7931, 0.7869, 0.7525], ["In", 0.8322, 0.4425, 0.9333], ["O", 0.7469, 0.0796, 0.6981], ["O", 0.506, 0.0026, 0.9666], ["N", 0.0255, 0.8531, 0.7382], ["O", 0.58, 0.2449, 0.8007], ["O", 0.8475, 0.0087, 0.7415], ["N", 0.3223, 0.4813, 0.7841], ["Ti", 0.6237, 0.259, 0.8389], ["In", 0.1629, 0.1457, 0.6486], ["O", 0.6753, 0.3414, 0.6253], ["O", 0.252, 0.6393, 0.7392], ["O", 0.7045, 0.9883, 0.8664], ["O", 0.8699, 0.3561, 0.6699], ["O", 0.6604, 0.8171, 0.9651], ["Ti", 0.9702, 0.2662, 0.8381], ["In", 0.4776, 0.4802, 0.7538], ["O", 0.5499, 0.2479, 0.8822], ["O", 0.8361, 0.6593, 0.6213], ["O", 0.5421, 0.2034, 0.6779], ["N", 0.108, 0.2445, 0.7298], ["In", 0.4804, 0.633, 0.6498], ["N", 0.1798, 0.846, 0.9613], ["In", 0.6622, 0.1298, 0.8941], ["O", 0.4874, 0.4815, 0.6209], ["In", 0.7551, 0.3758, 0.7657], ["O", 0.0004, 0.0077, 0.9636], ["O", 0.6689, 0.1511, 0.757], ["O", 0.843, 0.1791, 0.6256], ["In", 0.1726, 0.1433, 0.8825], ["O", 0.6257, 0.7631, 0.91], ["In", 0.5198, 0.8488, 0.9391], ["In", 0.0222, 0.8596, 0.9333], ["O", 0.0027, 0.4973, 0.9648], ["O", 0.268, 0.5684, 0.9154], ["O", 0.5489, 0.8886, 0.8073], ["In", 0.312, 0.8081, 0.6504], ["O", 1.0, 0.2606, 0.8019], ["N", 0.9913, 0.6497, 0.9123], ["O", 0.4711, 0.498, 0.9646], ["O", 0.1684, 0.1182, 0.7969], ["In", 0.2585, 0.3259, 0.8172], ["In", 0.8167, 0.7945, 0.6518], ["In", 0.1482, 0.0885, 0.7519], ["O", 0.1711, 0.4908, 0.678], ["In", 0.6481, 0.6227, 0.9384], ["O", 0.9068, 0.9247, 0.6885], ["In", 0.5154, 0.3569, 0.6528], ["In", 0.8849, 0.6219, 0.873], ["N", 0.9762, 0.4934, 0.7665], ["Ti", 0.0635, 0.8609, 0.6967], ["O", 0.2308, 0.8427, 0.6903], ["O", 0.3371, 0.1843, 0.9648], ["O", 0.9157, 0.9817, 0.9085], ["O", 0.8482, 0.8205, 0.7974], ["N", 0.2146, 0.9972, 0.9038]]}, "structure_after_r2scan": {"lattice_angstrom": [[9.228, 5.328, 0.0], [-9.228, 5.328, 0.0], [0.0, 0.0, 46.543]], "sites_fractional": [["Si", 0.0042, 0.4991, 0.5874], ["Si", 0.1655, 0.8317, 0.5899], ["Si", 0.997, 0.9939, 0.5895], ["Si", 0.165, 0.3304, 0.5883], ["Si", 0.3315, 0.6626, 0.5899], ["Si", 0.3358, 0.1651, 0.5892], ["Si", 0.497, 0.4948, 0.5866], ["Si", 0.6658, 0.8295, 0.5898], ["Si", 0.5004, 0.9972, 0.5908], ["Si", 0.6681, 0.3333, 0.5887], ["Si", 0.8332, 0.6637, 0.5865], ["Si", 0.8353, 0.1666, 0.59], ["C", 0.1676, 0.6669, 0.5753], ["C", 0.3346, 0.998, 0.5763], ["C", 0.1661, 0.1626, 0.5763], ["C", 0.331, 0.4968, 0.5748], ["C", 0.5004, 0.8318, 0.5764], ["C", 0.5015, 0.33, 0.5748], ["C", 0.6656, 0.6644, 0.5748], ["C", 0.8325, 0.9981, 0.5765], ["C", 0.6669, 0.1648, 0.5768], ["C", 0.8347, 0.4971, 0.575], ["C", 1.0, 0.8318, 0.575], ["C", 0.9998, 0.3308, 0.5748], ["Si", 0.1672, 0.6671, 0.5349], ["Si", 0.3337, 0.9994, 0.5353], ["Si", 0.1664, 0.1656, 0.5351], ["Si", 0.3324, 0.4997, 0.5346], ["Si", 0.5, 0.8332, 0.5354], ["Si", 0.5003, 0.3322, 0.5345], ["Si", 0.6663, 0.6668, 0.5345], ["Si", 0.833, 0.9996, 0.5353], ["Si", 0.6663, 0.1659, 0.5353], ["Si", 0.8335, 0.4992, 0.5344], ["Si", 0.0005, 0.8335, 0.5347], ["Si", 0.9999, 0.3327, 0.5345], ["C", 0.1667, 0.5, 0.5213], ["C", 0.3333, 0.8333, 0.5213], ["C", 0.1667, 1.0, 0.5213], ["C", 0.3333, 0.3333, 0.5213], ["C", 0.5, 0.6667, 0.5213], ["C", 0.5, 0.1667, 0.5213], ["C", 0.6667, 0.5, 0.5213], ["C", 0.8333, 0.8333, 0.5213], ["C", 0.6667, 1.0, 0.5213], ["C", 0.8333, 0.3333, 0.5213], ["C", 0.0, 0.6667, 0.5213], ["C", 0.0, 0.1667, 0.5213], ["Si", 0.1667, 0.5, 0.4806], ["Si", 0.3333, 0.8333, 0.4806], ["Si", 0.1667, 1.0, 0.4806], ["Si", 0.3333, 0.3333, 0.4806], ["Si", 0.5, 0.6667, 0.4806], ["Si", 0.5, 0.1667, 0.4806], ["Si", 0.6667, 0.5, 0.4806], ["Si", 0.8333, 0.8333, 0.4806], ["Si", 0.6667, 1.0, 0.4806], ["Si", 0.8333, 0.3333, 0.4806], ["Si", 0.0, 0.6667, 0.4806], ["Si", 0.0, 0.1667, 0.4806], ["C", 0.1667, 0.6667, 0.467], ["C", 0.3333, 0.0, 0.467], ["C", 0.1667, 0.1667, 0.467], ["C", 0.3333, 0.5, 0.467], ["C", 0.5, 0.8333, 0.467], ["C", 0.5, 0.3333, 0.467], ["C", 0.6667, 0.6667, 0.467], ["C", 0.8333, 0.0, 0.467], ["C", 0.6667, 0.1667, 0.467], ["C", 0.8333, 0.5, 0.467], ["C", 0.0, 0.8333, 0.467], ["C", 0.0, 0.3333, 0.467], ["Si", 0.1667, 0.6667, 0.4265], ["Si", 0.3333, 0.0, 0.4265], ["Si", 0.1667, 0.1667, 0.4265], ["Si", 0.3333, 0.5, 0.4265], ["Si", 0.5, 0.8333, 0.4265], ["Si", 0.5, 0.3333, 0.4265], ["Si", 0.6667, 0.6667, 0.4265], ["Si", 0.8333, 0.0, 0.4265], ["Si", 0.6667, 0.1667, 0.4265], ["Si", 0.8333, 0.5, 0.4265], ["Si", 0.0, 0.8333, 0.4265], ["Si", 0.0, 0.3333, 0.4265], ["C", 1.0, 0.5, 0.4131], ["C", 0.1667, 0.8333, 0.4131], ["C", 0.0, 0.0, 0.4131], ["C", 0.1667, 0.3333, 0.4131], ["C", 0.3333, 0.6667, 0.4131], ["C", 0.3333, 0.1667, 0.4131], ["C", 0.5, 0.5, 0.4131], ["C", 0.6667, 0.8333, 0.4131], ["C", 0.5, 1.0, 0.4131], ["C", 0.6667, 0.3333, 0.4131], ["C", 0.8333, 0.6667, 0.4131], ["C", 0.8333, 0.1667, 0.4131], ["Si", 1.0, 0.5, 0.3724], ["Si", 0.1667, 0.8333, 0.3724], ["Si", 0.0, 0.0, 0.3724], ["Si", 0.1667, 0.3333, 0.3724], ["Si", 0.3333, 0.6667, 0.3724], ["Si", 0.3333, 0.1667, 0.3724], ["Si", 0.5, 0.5, 0.3724], ["Si", 0.6667, 0.8333, 0.3724], ["Si", 0.5, 1.0, 0.3724], ["Si", 0.6667, 0.3333, 0.3724], ["Si", 0.8333, 0.6667, 0.3724], ["Si", 0.8333, 0.1667, 0.3724], ["C", 0.1667, 0.6667, 0.3589], ["C", 0.3333, 0.0, 0.3589], ["C", 0.1667, 0.1667, 0.3589], ["C", 0.3333, 0.5, 0.3589], ["C", 0.5, 0.8333, 0.3589], ["C", 0.5, 0.3333, 0.3589], ["C", 0.6667, 0.6667, 0.3589], ["C", 0.8333, 0.0, 0.3589], ["C", 0.6667, 0.1667, 0.3589], ["C", 0.8333, 0.5, 0.3589], ["C", 0.0, 0.8333, 0.3589], ["C", 0.0, 0.3333, 0.3589], ["H", 0.1667, 0.6667, 0.3359], ["H", 0.3333, 0.0, 0.3359], ["H", 0.1667, 0.1667, 0.3359], ["H", 0.3333, 0.5, 0.3359], ["H", 0.5, 0.8333, 0.3359], ["H", 0.5, 0.3333, 0.3359], ["H", 0.6667, 0.6667, 0.3359], ["H", 0.8333, 0.0, 0.3359], ["H", 0.6667, 0.1667, 0.3359], ["H", 0.8333, 0.5, 0.3359], ["H", 0.0, 0.8333, 0.3359], ["H", 0.0, 0.3333, 0.3359], ["Si", 0.9992, 0.4992, 0.0003], ["Si", 0.1695, 0.8374, 0.9986], ["Si", 0.9998, 0.0023, 0.9992], ["Si", 0.1642, 0.335, 0.0011], ["Si", 0.3353, 0.6697, 0.0004], ["Si", 0.3332, 0.1712, 0.9994], ["Si", 0.4928, 0.4974, 0.9998], ["Si", 0.6667, 0.8324, 0.0004], ["Si", 0.5018, 0.0035, 0.0016], ["Si", 0.666, 0.3358, 0.9986], ["Si", 0.8336, 0.6685, 0.9993], ["Si", 0.8291, 0.165, 0.0004], ["C", 0.1671, 0.6684, 0.0128], ["C", 0.3334, 0.0032, 0.0134], ["C", 0.1655, 0.1684, 0.0133], ["C", 0.3312, 0.5015, 0.0138], ["C", 0.5014, 0.8349, 0.0138], ["C", 0.4999, 0.3358, 0.0131], ["C", 0.6644, 0.664, 0.0127], ["C", 0.8327, 0.9992, 0.0134], ["C", 0.6665, 0.1705, 0.0138], ["C", 0.8335, 0.502, 0.0128], ["C", 0.0006, 0.8352, 0.0123], ["C", 0.9973, 0.3327, 0.0138], ["Si", 0.1667, 0.6671, 0.0538], ["Si", 0.333, 0.0007, 0.0539], ["Si", 0.1662, 0.1666, 0.0539], ["Si", 0.333, 0.5001, 0.0543], ["Si", 0.5003, 0.8335, 0.0543], ["Si", 0.5002, 0.3337, 0.0537], ["Si", 0.6662, 0.6656, 0.0538], ["Si", 0.8333, 0.9997, 0.054], ["Si", 0.6667, 0.1678, 0.0541], ["Si", 0.8331, 0.5002, 0.0537], ["Si", 0.0003, 0.8337, 0.0535], ["Si", 0.9993, 0.333, 0.0542], ["C", 0.1667, 0.5, 0.0675], ["C", 0.3333, 0.8333, 0.0675], ["C", 0.1667, 1.0, 0.0675], ["C", 0.3333, 0.3333, 0.0675], ["C", 0.5, 0.6667, 0.0675], ["C", 0.5, 0.1667, 0.0675], ["C", 0.6667, 0.5, 0.0675], ["C", 0.8333, 0.8333, 0.0675], ["C", 0.6667, 1.0, 0.0675], ["C", 0.8333, 0.3333, 0.0675], ["C", 0.0, 0.6667, 0.0675], ["C", 0.0, 0.1667, 0.0675], ["Si", 0.1667, 0.5, 0.1082], ["Si", 0.3333, 0.8333, 0.1082], ["Si", 0.1667, 1.0, 0.1082], ["Si", 0.3333, 0.3333, 0.1082], ["Si", 0.5, 0.6667, 0.1082], ["Si", 0.5, 0.1667, 0.1082], ["Si", 0.6667, 0.5, 0.1082], ["Si", 0.8333, 0.8333, 0.1082], ["Si", 0.6667, 1.0, 0.1082], ["Si", 0.8333, 0.3333, 0.1082], ["Si", 0.0, 0.6667, 0.1082], ["Si", 0.0, 0.1667, 0.1082], ["C", 0.1667, 0.6667, 0.1217], ["C", 0.3333, 0.0, 0.1217], ["C", 0.1667, 0.1667, 0.1217], ["C", 0.3333, 0.5, 0.1217], ["C", 0.5, 0.8333, 0.1217], ["C", 0.5, 0.3333, 0.1217], ["C", 0.6667, 0.6667, 0.1217], ["C", 0.8333, 0.0, 0.1217], ["C", 0.6667, 0.1667, 0.1217], ["C", 0.8333, 0.5, 0.1217], ["C", 0.0, 0.8333, 0.1217], ["C", 0.0, 0.3333, 0.1217], ["Si", 0.1667, 0.6667, 0.1623], ["Si", 0.3333, 0.0, 0.1623], ["Si", 0.1667, 0.1667, 0.1623], ["Si", 0.3333, 0.5, 0.1623], ["Si", 0.5, 0.8333, 0.1623], ["Si", 0.5, 0.3333, 0.1623], ["Si", 0.6667, 0.6667, 0.1623], ["Si", 0.8333, 0.0, 0.1623], ["Si", 0.6667, 0.1667, 0.1623], ["Si", 0.8333, 0.5, 0.1623], ["Si", 0.0, 0.8333, 0.1623], ["Si", 0.0, 0.3333, 0.1623], ["C", 1.0, 0.5, 0.1757], ["C", 0.1667, 0.8333, 0.1757], ["C", 0.0, 0.0, 0.1757], ["C", 0.1667, 0.3333, 0.1757], ["C", 0.3333, 0.6667, 0.1757], ["C", 0.3333, 0.1667, 0.1757], ["C", 0.5, 0.5, 0.1757], ["C", 0.6667, 0.8333, 0.1757], ["C", 0.5, 1.0, 0.1757], ["C", 0.6667, 0.3333, 0.1757], ["C", 0.8333, 0.6667, 0.1757], ["C", 0.8333, 0.1667, 0.1757], ["Si", 1.0, 0.5, 0.2164], ["Si", 0.1667, 0.8333, 0.2164], ["Si", 0.0, 0.0, 0.2164], ["Si", 0.1667, 0.3333, 0.2164], ["Si", 0.3333, 0.6667, 0.2164], ["Si", 0.3333, 0.1667, 0.2164], ["Si", 0.5, 0.5, 0.2164], ["Si", 0.6667, 0.8333, 0.2164], ["Si", 0.5, 1.0, 0.2164], ["Si", 0.6667, 0.3333, 0.2164], ["Si", 0.8333, 0.6667, 0.2164], ["Si", 0.8333, 0.1667, 0.2164], ["C", 0.1667, 0.6667, 0.2299], ["C", 0.3333, 0.0, 0.2299], ["C", 0.1667, 0.1667, 0.2299], ["C", 0.3333, 0.5, 0.2299], ["C", 0.5, 0.8333, 0.2299], ["C", 0.5, 0.3333, 0.2299], ["C", 0.6667, 0.6667, 0.2299], ["C", 0.8333, 0.0, 0.2299], ["C", 0.6667, 0.1667, 0.2299], ["C", 0.8333, 0.5, 0.2299], ["C", 0.0, 0.8333, 0.2299], ["C", 0.0, 0.3333, 0.2299], ["H", 0.1667, 0.6667, 0.2529], ["H", 0.3333, 0.0, 0.2529], ["H", 0.1667, 0.1667, 0.2529], ["H", 0.3333, 0.5, 0.2529], ["H", 0.5, 0.8333, 0.2529], ["H", 0.5, 0.3333, 0.2529], ["H", 0.6667, 0.6667, 0.2529], ["H", 0.8333, 0.0, 0.2529], ["H", 0.6667, 0.1667, 0.2529], ["H", 0.8333, 0.5, 0.2529], ["H", 0.0, 0.8333, 0.2529], ["H", 0.0, 0.3333, 0.2529], ["O", 0.4644, 0.9273, 0.7282], ["O", 0.0065, 0.4916, 0.6231], ["In", 0.1684, 0.7614, 0.8246], ["O", 0.6354, 0.5901, 0.668], ["N", 0.6563, 0.4624, 0.8467], ["Ti", 0.2307, 0.3748, 0.698], ["In", 0.6782, 0.1578, 0.6532], ["O", 0.7949, 0.2755, 0.8462], ["O", 0.9372, 0.6997, 0.6764], ["O", 0.9505, 0.6326, 0.831], ["In", 0.1603, 0.6636, 0.9394], ["N", 0.5769, 0.7765, 0.7471], ["O", 0.8453, 0.7957, 0.8601], ["O", 0.1799, 0.9482, 0.8459], ["In", 0.8641, 0.5248, 0.6493], ["Ti", 0.7709, 0.8798, 0.8835], ["In", 0.9682, 0.1675, 0.9386], ["In", 0.1011, 0.394, 0.7611], ["O", 0.8183, 0.1572, 0.9657], ["O", 0.3436, 0.1749, 0.6246], ["N", 0.3224, 0.6508, 0.6261], ["O", 0.8548, 0.2791, 0.9119], ["N", 0.6897, 0.544, 0.7679], ["O", 0.1573, 0.2751, 0.914], ["O", 0.5099, 0.6993, 0.8504], ["O", 0.151, 0.4264, 0.8476], ["In", 0.4469, 0.0424, 0.7778], ["N", 0.3062, 0.776, 0.8593], ["Ti", 0.2976, 0.4346, 0.9346], ["O", 0.3435, 0.3065, 0.857], ["O", 0.1453, 0.3168, 0.6237], ["N", 0.3951, 0.5161, 0.7162], ["Ti", 0.9241, 0.0873, 0.7049], ["O", 0.1854, 0.0536, 0.6891], ["In", 0.3845, 0.0537, 0.7053], ["O", 0.9891, 0.9816, 0.6254], ["Ti", 0.6613, 1.0, 0.736], ["O", 0.6645, 0.3434, 0.9635], ["O", 0.6665, 0.8198, 0.6255], ["Ti", 0.0332, 0.3643, 0.6508], ["O", 0.4583, 0.7736, 0.6805], ["In", 0.0976, 0.7042, 0.7532], ["O", 0.5039, 0.9987, 0.627], ["Ti", 0.3243, 0.9526, 0.8747], ["In", 0.0118, 0.9617, 0.8248], ["In", 0.3607, 0.0405, 0.9405], ["N", 0.2695, 0.8249, 0.7846], ["O", 0.0148, 0.1264, 0.851], ["N", 0.4602, 0.9582, 0.9083], ["O", 0.0261, 0.2062, 0.6734], ["Ti", 0.4162, 0.7073, 0.7171], ["O", 0.162, 0.3426, 0.9655], ["O", 0.3245, 0.3263, 0.6717], ["Ti", 0.5228, 0.8759, 0.8439], ["In", 0.3987, 0.7143, 0.7801], ["O", 0.8337, 0.6737, 0.9632], ["O", 0.4922, 0.0529, 0.8491], ["O", 0.3427, 0.6737, 0.9645], ["In", 0.752, 0.611, 0.8128], ["O", 0.4308, 0.4688, 0.9057], ["O", 0.6924, 0.5178, 0.9065], ["O", 0.3644, 0.1304, 0.7462], ["O", 0.1618, 0.8339, 0.6248], ["In", 0.315, 0.5856, 0.8729], ["Ti", 0.5327, 0.4082, 0.8796], ["In", 0.7961, 0.7865, 0.7531], ["In", 0.8296, 0.4442, 0.9345], ["O", 0.7451, 0.077, 0.6997], ["O", 0.5053, 0.0026, 0.9665], ["N", 0.024, 0.8504, 0.7387], ["O", 0.5774, 0.2439, 0.8014], ["O", 0.8447, 0.004, 0.7424], ["N", 0.3185, 0.4801, 0.7842], ["Ti", 0.6204, 0.2602, 0.8398], ["In", 0.1629, 0.1415, 0.6484], ["O", 0.6744, 0.341, 0.6254], ["O", 0.2464, 0.6367, 0.7397], ["O", 0.702, 0.9898, 0.8661], ["O", 0.8669, 0.3518, 0.6693], ["O", 0.6602, 0.8167, 0.9649], ["Ti", 0.9717, 0.2729, 0.8388], ["In", 0.4818, 0.4936, 0.7541], ["O", 0.548, 0.2483, 0.8831], ["O", 0.8338, 0.6576, 0.6215], ["O", 0.5384, 0.201, 0.6779], ["N", 0.105, 0.2406, 0.7299], ["In", 0.4802, 0.6357, 0.649], ["N", 0.18, 0.8464, 0.9613], ["In", 0.6625, 0.1318, 0.8954], ["O", 0.4844, 0.4801, 0.621], ["In", 0.7483, 0.3715, 0.7675], ["O", 0.9987, 0.0065, 0.9635], ["O", 0.6636, 0.1466, 0.7578], ["O", 0.8441, 0.1805, 0.6254], ["In", 0.1677, 0.1409, 0.883], ["O", 0.6291, 0.7696, 0.9093], ["In", 0.5191, 0.8503, 0.9399], ["In", 0.0223, 0.86, 0.9342], ["O", 0.0012, 0.4966, 0.9648], ["O", 0.2565, 0.5666, 0.9154], ["O", 0.542, 0.8993, 0.8063], ["In", 0.3086, 0.8075, 0.6497], ["O", 0.0001, 0.2672, 0.8026], ["N", 0.9868, 0.6499, 0.9127], ["O", 0.4699, 0.496, 0.9638], ["O", 0.1683, 0.1223, 0.7967], ["In", 0.2577, 0.3286, 0.8178], ["In", 0.8155, 0.7938, 0.6515], ["In", 0.148, 0.0866, 0.752], ["O", 0.166, 0.4823, 0.6777], ["In", 0.6496, 0.6304, 0.9392], ["O", 0.9029, 0.9193, 0.6894], ["In", 0.5141, 0.3576, 0.6525], ["In", 0.8782, 0.6183, 0.8738], ["N", 0.9694, 0.4876, 0.766], ["Ti", 0.0601, 0.8575, 0.6969], ["O", 0.2286, 0.8401, 0.6902], ["O", 0.3345, 0.1831, 0.9647], ["O", 0.9216, 0.9892, 0.9076], ["O", 0.8507, 0.823, 0.7979], ["N", 0.2143, 0.9961, 0.9038]]}, "definitions": "The barrier for holes is the channel's valence edge less the insulator's, and that for electrons is the insulator's conduction edge less the channel's. By our own rule, the glass's valence edge passes over one filled level for every 20 anions, which in oxides usually puts it 0.2 to 0.7 eV under the highest, and with nitrogen can put it further. Its conduction edge passes over up to as many empty levels that are spread over fewer than ten atoms.", "run_times": ["r²SCAN and HSE06 on the channel's crystal (8 atoms): 8 s on 16 vCPUs (Intel Xeon).", "melt, quench and vibrations of the glass with PET-MAD, 6 runs (115 atoms): 1,925 to 2,757 s each on 4 vCPUs (AMD EPYC).", "r²SCAN relaxation of the glass in the DFT code, 6 runs (115 atoms): 213 to 1,446 s each on 16 vCPUs (AMD EPYC, Intel Xeon).", "levels of the glass in the DFT code, once with HSE06 and twice with dielectric-dependent PBE0, 6 runs (115 atoms): 606 to 698 s each on 16 vCPUs (Intel Xeon).", "melt and quench of the insulator on the channel with PET-MAD, 10 runs (289 atoms): 1,026 to 1,670 s each on 16 vCPUs (AMD EPYC).", "r²SCAN relaxation of the stack in the DFT code, 10 runs (385 atoms): 183 to 793 s each on 16 vCPUs (AMD EPYC, Intel Xeon)."]}